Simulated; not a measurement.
{"formula": "AuScSnS3", "space_group": "Cmcm", "property": "phonon spectrum", "method": {"name": "harmonic phonons by finite displacements in r²SCAN", "program": "The DFT code for the forces and phonopy 4.13 for the interpolation, with our own scripts for the force constants and sums", "known_error": "In our tests of r²SCAN on insulators without moments, the highest optical frequency at Γ, without any longitudinal shift, was typically 1.3% from the measured one (91 crystals) and the entropy at 298 K 1.2% (62), with nine in ten within about 6 and 4%, but one soft polar mode was 30% too low."}, "notes": ["The force constants are from frozen waves at 6 distinct wavevectors, on a superlattice that is at least 7 Å across.", "The LO–TO splitting is from Born charges and ε∞ found by perturbation theory with r²SCAN.", "The optical frequencies at Γ are without the shift of the longitudinal modes.", "On a superlattice under 10 Å across the displacements may be off by 5% or more, since it has few of the long waves on which they rest.", "The sums over the modes are given whether or not the crystal survives to each temperature, and leave out anharmonicity and thermal expansion.", "An instability between the calculated wavevectors could be missed, as could a weak one to a uniform strain.", "The Debye temperature is that of a Debye spectrum with the same mean frequency, and can lie far from the usual one, which rests on the sound waves.", "The dispersion's lines are in the reciprocal axes of the conventional cell, and run from Γ up to the wave that doubles the primitive cell. A point with * is interpolated, which is least sure for the lowest branches, and can make a real mode imaginary. At ζ = 0 the longitudinal modes have their shift for that direction. On a superlattice under 10 Å across, a low mode with * can be off by half or more, as one was in our test of HfVGe.", "Wavevectors q are in the reciprocal axes of the conventional cell. After ≡ comes the shortest equivalent one.", "The values leave out spin–orbit coupling."], "values": {"has_imaginary_modes": false, "highest_frequency_cm-1": 363, "optical_frequencies_at_gamma_cm-1": [24, 48, 49, 53, 58, 61, 69, 76, 79, 88, 102, 106, 115, 129, 185, 187, 195, 205, 218, 225, 225, 228, 231, 233, 265, 265, 287, 287, 292, 338, 341, 350, 354], "highest_longitudinal_frequency_at_gamma_cm-1": 363, "frequencies_at_zone_boundary_cm-1": {"q = (1, 0, 0) ≡ (0, 1, 0)": [25, 33, 37, 41, 47, 50, 57, 60, 65, 71, 72, 76, 79, 100, 111, 113, 114, 190, 191, 191, 201, 224, 227, 228, 229, 233, 242, 271, 273, 289, 289, 327, 345, 346, 347, 349], "q = (0, 0, 1/2)": [30, 30, 33, 33, 51, 51, 58, 58, 74, 74, 74, 74, 90, 90, 123, 123, 169, 169, 186, 186, 200, 200, 220, 220, 229, 229, 252, 252, 280, 280, 316, 316, 344, 344, 362, 362], "q = (1/2, 1/2, 0)": [32, 42, 45, 46, 58, 60, 66, 79, 85, 90, 90, 91, 108, 109, 132, 168, 170, 195, 202, 203, 216, 224, 224, 228, 233, 235, 252, 261, 270, 286, 288, 308, 334, 334, 334, 340], "q = (1, 0, 1/2) ≡ (0, 1, 1/2)": [34, 34, 43, 43, 53, 53, 61, 61, 72, 72, 75, 75, 87, 87, 115, 115, 173, 173, 191, 191, 195, 195, 226, 226, 231, 231, 249, 249, 289, 289, 309, 309, 345, 345, 353, 353], "q = (1/2, 1/2, 1/2)": [40, 40, 44, 44, 65, 65, 73, 73, 89, 89, 96, 96, 104, 104, 172, 172, 178, 178, 199, 199, 212, 212, 223, 223, 241, 241, 247, 247, 276, 276, 307, 307, 330, 330, 343, 343]}, "dispersion_cm-1": {"(ζ, 0, 0)": {"ζ = 0": [0, 0, 0, 24, 48, 49, 53, 58, 61, 69, 78, 79, 88, 102, 106, 115, 129, 187, 195, 200, 205, 218, 225, 225, 228, 233, 265, 265, 287, 287, 292, 301, 338, 341, 350, 354], "ζ = 1/2*": [32, 43, 45, 45, 59, 59, 66, 79, 85, 90, 90, 91, 108, 110, 132, 168, 170, 195, 205, 207, 211, 221, 223, 231, 233, 235, 253, 260, 270, 286, 288, 309, 334, 334, 334, 340], "ζ = 1": [25, 33, 37, 41, 47, 50, 57, 60, 65, 71, 72, 76, 79, 100, 111, 113, 114, 190, 191, 191, 201, 224, 227, 228, 229, 233, 242, 271, 273, 289, 289, 327, 345, 346, 347, 349]}, "(0, ζ, 0)": {"ζ = 0": [0, 0, 0, 24, 48, 49, 53, 58, 61, 69, 76, 79, 88, 102, 106, 115, 130, 185, 187, 195, 205, 218, 225, 225, 231, 233, 251, 265, 265, 287, 292, 330, 338, 341, 354, 356], "ζ = 1/2*": [20, 25, 26, 37, 47, 49, 49, 61, 62, 69, 75, 78, 83, 102, 106, 114, 123, 188, 189, 192, 203, 221, 226, 227, 231, 232, 245, 268, 269, 288, 291, 329, 340, 344, 352, 353], "ζ = 1": [25, 33, 37, 41, 47, 50, 57, 60, 65, 71, 72, 76, 79, 100, 111, 113, 114, 190, 191, 191, 201, 224, 227, 228, 229, 233, 242, 271, 273, 289, 289, 327, 345, 346, 347, 349]}, "(0, 0, ζ)": {"ζ = 0": [0, 0, 0, 41, 48, 49, 53, 58, 61, 69, 76, 79, 88, 106, 106, 125, 129, 185, 187, 195, 205, 218, 225, 225, 228, 231, 233, 265, 274, 287, 292, 327, 338, 350, 354, 363], "ζ = 1/4*": [15, 18, 40, 43, 44, 50, 54, 57, 60, 71, 76, 80, 87, 95, 123, 127, 131, 185, 187, 196, 203, 206, 218, 223, 227, 231, 241, 261, 276, 285, 302, 324, 340, 347, 358, 363], "ζ = 1/2": [30, 30, 33, 33, 51, 51, 58, 58, 74, 74, 74, 74, 90, 90, 123, 123, 169, 169, 186, 186, 200, 200, 220, 220, 229, 229, 252, 252, 280, 280, 316, 316, 344, 344, 362, 362]}}, "density_of_states": {"bin_width_cm-1": 20, "percent_of_modes": [0, 6, 11, 10, 7, 7, 3, 2, 3, 5, 10, 8, 6, 5, 3, 4, 5, 6, 0]}, "mean_frequency_cm-1": 176, "mean_frequency_by_element_cm-1": {"Au": 72, "Sc": 188, "Sn": 87, "S": 236}, "debye_temperature_of_the_mean_frequency_K": 338, "widest_gap_cm-1": 0, "zero_point_energy_meV_per_atom": 32.7, "vibrational_free_energy_meV_per_atom": {"50 K": 32, "100 K": 26, "200 K": 5, "298 K": -27, "600 K": -167, "1000 K": -412}, "vibrational_entropy_J_per_K_mol_atoms": {"50 K": 5.9, "100 K": 13.9, "200 K": 26.7, "298 K": 35.6, "600 K": 52.3, "1000 K": 64.9}, "isochoric_heat_capacity_J_per_K_mol_atoms": {"50 K": 8.3, "100 K": 15.1, "200 K": 21.2, "298 K": 23.1, "600 K": 24.5, "1000 K": 24.8}, "isochoric_specific_heat_at_298_K_J_per_g_K": 0.304, "mean_on_site_force_constant_N_per_m": {"Au": 105, "Sc": 111, "Sn": 72, "S": 117}, "rms_displacement_along_one_axis_at_298_K_Å": {"Au": 0.118, "Sc": 0.116, "Sn": 0.141, "S": 0.103}, "rms_displacement_along_one_axis_at_0_K_Å": {"Au": 0.04, "Sc": 0.052, "Sn": 0.047, "S": 0.053}, "rms_displacement_by_axis_at_298_K_Å": {"Au": {"a": 0.136, "b": 0.122, "c": 0.093}, "Sc": {"a": 0.104, "b": 0.137, "c": 0.106}, "Sn": {"a": 0.103, "b": 0.112, "c": 0.191}, "S": {"a": 0.103, "b": 0.116, "c": 0.087}}}, "structure": {"cell": {"a": 3.824, "b": 14.033, "c": 10.024}, "sites": [["Au", "4c", 0, 0.3418, 0.25], ["Sc", "4a", 0, 0, 0], ["Sn", "4c", 0, 0.6839, 0.25], ["S", "4c", 0, 0.0511, 0.25], ["S", "8f", 0, 0.3751, 0.0217]], "relaxed_in": "r²SCAN", "starting_structure": "a calculated one from the Open Quantum Materials Database"}, "ground_state": {"method": "r²SCAN", "program": "dft", "energy_above_hull_meV_per_atom": 39, "magnetic_order": "none"}, "notes_on_the_results": {"notes": ["The zone's boundary is listed only where a wave doubles the cell. The softest mode there has 30% of its kinetic energy on Sc, 30% on Sn, 20% on S and 20% on Au. Sc moves furthest.", "The spectrum has no gap wider than 6 cm⁻¹.", "The remaining notes are on the crystal's structure and ground state.", "At its size, the gap in r²SCAN is typically 20 to 40% too narrow, by our tests, and can be under half the real one."]}, "run_times": {"this_property": ["r²SCAN single point (12 atoms, 192 k-points): 26 s on 4 vCPUs (Intel Xeon).", "r²SCAN single point, 54 runs: from 10 s (12 atoms, 192 k-points) to 57 s (24 atoms, 96 k-points) on 16 vCPUs, summing to 33 min.", "r²SCAN DFPT permittivity and Born charges with their ground state (12 atoms, 96 k-points, 324-point k-mesh for the density and further k-points of its own for the field's response): 76 s on 16 vCPUs (Intel Xeon).", "phonopy, phonon spectrum and thermal properties from given force constants (12 atoms): 2 s on 4 vCPUs (AMD EPYC).", "phonopy, phonon density of states from given force constants (12 atoms): 4 s on 4 vCPUs (Intel Xeon).", "phonopy, phonon dispersion from given force constants (12 atoms): 2 s on 4 vCPUs (AMD EPYC).", "Together these used 9.2 vCPU-hours."]}}